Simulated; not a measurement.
{"material": "amorphous SiO₂/largely crystalline HfO₂ with an oxide layer of 75% Gd and 25% Lu", "family": "dipole layers between amorphous silica and largely crystalline hafnia", "design": {"dopant": "Gd", "codopant": "Lu", "share": 25}, "added_cations_1e14_per_cm2": {"Gd": 5.44, "Lu": 1.81}, "method": "Learned potentials made this structure. NEP89 quenched the two films, and PET-MAD relaxed them, and then, with every mass set to 25 u, melted the middle of the stack at 5000 K, held it at 3200 K for 4.5 ps, cooled it to 1400 K in 9 ps and then to 100 K, and relaxed it. r²SCAN in VASP at 420 eV (PAW, Γ point, dipole correction) then relaxed it for up to 12 steps, towards 0.12 eV/Å. Atoms tagged 0 stayed where the potentials put them, and those tagged 2 moved as one body. A threshold shift is the vacuum step of a blank, which is the same stack with a layer of HfO₂, less this stack's. The learned potential is poor for open 4f shells, so it melted Y in place of Gd, and only the DFT relaxation tells the two apart. There Gd is trivalent, with its 4f electrons held in the core, so their levels are left out of the gap. Our DFT code has no PAW file of Eu, Gd or Yb with 4f in the core, so VASP calculated these cells. The undoped ones are our DFT code's.", "check_against_measurements": "This method missed its check: for six elements, differences between mean shifts were 0.32 V off, where 0.25 was allowed and predicting no change gives 0.44. That supports a large change's direction, and not its size. The other quantities are unchecked. Measured with Gd alone, in other stacks: about −0.35 V from a cap of unknown dose, though +0.11 V without the gate's silicon overlayer (Caraveo-Frescas et al., Applied Physics Letters, 2012). No measured shift was compared for Lu.", "limits": "There is no silicon channel, gate metal or fixed charge, and the layer was put at the interface by hand. The potentials have no explicit long-range electrostatics. PET-MAD's energies favour large dipoles more than r²SCAN's do, so it probably exaggerates differences between layers. The slab's free faces can set its gap. The melt's height is fixed by an assumed volume for each oxide, which the added thickness mostly repeats.", "note": "This is one small glass. Its step scatters from glass to glass by 0.6 to 1.2 V, depending on the layer, so only the mean of many is a prediction. A state's shares are of its weight inside VASP's PAW spheres, and another division would give other shares.", "zero_of_the_shifts": "The blank only adds HfO₂ to HfO₂, which should shift nothing, yet its vacuum step lies 0.26 ± 0.05 V from that of the stack with no layer, for an unknown cause. So the zero of these shifts is unsure by about that much, and those from the blank were mostly more negative than the measured ones.", "threshold_shift_of_all_cells_V": {"mean": -0.464, "standard_error": 0.085, "cells": 128, "mean_from_the_stack_with_no_layer": -0.2}, "r2SCAN": {"vacuum_step_hafnia_less_silica_eV": 0.905, "slab_gap_eV": 3.128, "highest_filled_state_shares": {"Si": 0.0, "O": 0.94, "Hf": 0.06, "Gd": 0.0, "Lu": 0.0}, "lowest_empty_state_shares": {"Si": 0.36, "O": 0.52, "Hf": 0.01, "Gd": 0.09, "Lu": 0.02}, "threshold_shift_V": -2.88, "largest_force_left_eV_per_angstrom": 0.148, "dopants": {"Gd": {"effective_coordination_number": 5.6, "oxygen_bond_angstrom": 2.307, "share_of_its_oxygens_on_Si": 0.32, "share_of_its_oxygens_on_Hf": 0.68}, "Lu": {"effective_coordination_number": 4.91, "oxygen_bond_angstrom": 2.15, "share_of_its_oxygens_on_Si": 0.5, "share_of_its_oxygens_on_Hf": 0.38}}, "Si_O_Si_bridges": 42, "oxygens_on_one_Si": 12, "O_O_bonds": 0}, "structure_from_the_learned_potentials": {"cell_angstrom": [10.5, 10.5, 29.0], "elements": "Si Si O O O Si O Si Si O O Si O O Si O O O O O O Si O O Si Si Si Si O O O Si O O O O Si O Si O O O O O Si O O O Si O O Si O Si O O Si O O O Si O Si O O O O O Si O Si O O O O Hf O Hf O Hf O O Hf O Hf Hf O O Hf O O O Hf O Hf O Hf O O O Hf O Hf O Hf Hf O Hf O O O O O O O O O O O O Hf O O O O Hf Hf O O Hf O O O Hf Hf Hf O Hf O O Hf O O O Gd O O O O O O Gd Lu Gd O O Gd Gd Lu Gd O O O O", "tags": "01101100010001111011011010111101100111011111110010010011101000001100010021211111222212222112121221111122111221211121212122121212122221222111221111111111111111111111", "positions_angstrom": [[5.265, 9.789, 6.082], [7.594, 5.738, 9.168], [4.43, 4.895, 15.098], [4.364, 3.748, 6.486], [8.609, 5.086, 10.276], [3.544, 3.596, 14.729], [2.082, 4.79, 7.137], [4.171, 7.804, 8.095], [0.012, 1.104, 6.809], [2.471, 7.056, 11.771], [4.382, 6.175, 7.814], [0.307, 8.926, 5.817], [2.952, 1.602, 7.292], [10.007, 1.384, 13.13], [9.342, 8.899, 11.038], [7.053, 1.292, 12.963], [8.31, 3.637, 12.9], [5.263, 8.869, 7.459], [10.102, 2.828, 10.777], [9.755, 10.477, 11.025], [6.665, 4.502, 8.607], [3.628, 8.081, 11.254], [1.788, 2.924, 9.046], [0.81, 10.486, 5.92], [10.36, 1.436, 11.592], [8.231, 9.89, 6.054], [0.918, 6.606, 12.109], [6.688, 7.467, 11.608], [7.798, 10.183, 17.702], [1.479, 1.096, 11.668], [0.596, 0.721, 8.307], [7.117, 2.777, 12.292], [7.211, 5.355, 15.399], [3.448, 6.298, 5.446], [4.139, 8.991, 5.156], [7.815, 8.683, 11.562], [2.934, 0.573, 11.244], [6.943, 2.736, 10.636], [2.056, 1.378, 8.625], [0.479, 5.947, 13.512], [9.454, 8.222, 9.6], [0.893, 8.211, 16.772], [6.718, 6.746, 10.131], [3.181, 3.668, 13.075], [10.077, 4.395, 10.218], [4.089, 1.524, 11.92], [1.498, 8.148, 5.026], [10.365, 4.466, 8.613], [6.573, 9.755, 16.662], [6.758, 9.815, 5.395], [2.825, 8.132, 7.237], [5.894, 3.374, 9.554], [8.307, 6.558, 7.906], [2.994, 7.885, 5.629], [3.837, 8.046, 9.655], [2.981, 0.552, 9.645], [4.312, 3.21, 12.008], [8.932, 0.849, 6.446], [2.226, 3.388, 15.661], [9.318, 9.075, 5.128], [3.603, 5.219, 6.707], [0.397, 2.699, 6.698], [4.455, 2.186, 7.093], [5.073, 0.924, 6.256], [4.56, 3.792, 10.5], [0.539, 5.456, 10.996], [5.297, 2.321, 8.492], [10.45, 8.149, 7.235], [1.056, 3.74, 7.807], [5.125, 7.913, 11.864], [9.045, 8.014, 8.065], [8.076, 9.159, 7.487], [2.116, 5.754, 23.914], [1.781, 8.183, 14.416], [9.112, 5.754, 23.911], [9.373, 8.812, 16.834], [6.649, 0.357, 15.469], [3.99, 6.364, 17.992], [7.482, 4.254, 18.132], [7.406, 0.203, 19.712], [9.105, 2.945, 23.97], [2.111, 0.503, 23.92], [0.363, 1.796, 23.548], [0.367, 0.542, 21.965], [3.992, 10.152, 19.133], [9.118, 9.633, 22.451], [9.117, 0.505, 23.922], [0.362, 3.268, 22.162], [3.864, 7.044, 23.546], [9.455, 9.77, 15.01], [8.602, 7.587, 18.203], [5.613, 8.194, 23.974], [7.395, 3.441, 19.925], [5.609, 0.503, 23.907], [1.466, 8.351, 18.724], [7.372, 0.537, 21.964], [2.115, 4.381, 22.443], [9.212, 4.409, 20.301], [2.089, 4.296, 20.255], [5.584, 4.211, 20.368], [3.827, 3.366, 19.765], [5.671, 9.781, 20.23], [9.109, 4.379, 22.445], [7.35, 5.79, 21.964], [0.425, 5.388, 19.594], [1.741, 1.558, 16.588], [10.416, 1.676, 15.98], [5.607, 4.384, 22.447], [2.116, 2.946, 23.971], [0.31, 7.289, 19.812], [2.114, 8.196, 23.972], [9.432, 6.768, 15.719], [0.892, 2.022, 18.414], [8.894, 1.825, 19.517], [7.368, 8.514, 22.162], [10.491, 9.873, 18.256], [5.609, 5.752, 23.925], [4.146, 4.297, 18.064], [3.852, 0.535, 21.959], [7.874, 2.748, 16.028], [5.615, 9.625, 22.443], [5.606, 2.944, 23.971], [1.974, 9.911, 20.11], [3.865, 8.51, 22.154], [3.602, 1.592, 19.067], [3.859, 1.794, 23.54], [8.106, 6.041, 17.215], [3.861, 3.258, 22.146], [6.36, 1.861, 19.313], [7.363, 7.043, 23.548], [0.367, 8.514, 22.152], [0.368, 5.791, 21.959], [7.356, 3.264, 22.152], [0.18, 0.63, 19.794], [0.367, 7.048, 23.542], [2.116, 9.632, 22.445], [3.868, 5.787, 21.963], [3.002, 9.092, 15.71], [3.55, 7.153, 16.219], [2.22, 0.352, 14.888], [7.359, 1.798, 23.542], [9.119, 8.194, 23.974], [10.001, 5.008, 17.701], [5.164, 9.769, 17.441], [5.592, 6.937, 15.088], [3.524, 8.07, 18.994], [10.47, 8.063, 11.969], [3.135, 9.566, 11.782], [4.531, 2.323, 15.105], [9.127, 9.899, 20.39], [5.892, 6.272, 17.325], [1.131, 6.318, 15.824], [5.221, 0.626, 13.996], [9.416, 2.876, 17.553], [2.607, 10.239, 17.401], [4.658, 9.156, 14.602], [5.976, 3.762, 16.469], [0.642, 9.864, 13.718], [8.549, 1.272, 14.716], [8.671, 5.552, 13.843], [5.697, 3.447, 12.788], [7.022, 6.648, 12.948], [1.91, 6.147, 18.095], [7.122, 8.344, 16.047]]}, "structure_after_r2SCAN": {"cell_angstrom": [10.5, 10.5, 29.0], "elements": "Si Si O O O Si O Si Si O O Si O O Si O O O O O O Si O O Si Si Si Si O O O Si O O O O Si O Si O O O O O Si O O O Si O O Si O Si O O Si O O O Si O Si O O O O O Si O Si O O O O Hf O Hf O Hf O O Hf O Hf Hf O O Hf O O O Hf O Hf O Hf O O O Hf O Hf O Hf Hf O Hf O O O O O O O O O O O O Hf O O O O Hf Hf O O Hf O O O Hf Hf Hf O Hf O O Hf O O O Gd O O O O O O Gd Lu Gd O O Gd Gd Lu Gd O O O O", "tags": "01101100010001111011011010111101100111011111110010010011101000001100010021211111222212222112121221111122111221211121212122121212122221222111221111111111111111111111", "positions_angstrom": [[5.265, 9.789, 6.082], [7.578, 5.75, 9.161], [4.5, 5.038, 15.027], [4.364, 3.748, 6.486], [8.604, 5.128, 10.26], [3.557, 3.779, 14.695], [2.082, 4.79, 7.137], [4.171, 7.804, 8.095], [0.012, 1.104, 6.809], [2.441, 7.126, 11.709], [4.382, 6.175, 7.814], [0.307, 8.926, 5.817], [2.952, 1.602, 7.292], [9.989, 1.48, 13.069], [9.316, 8.941, 11.017], [7.057, 1.36, 12.951], [8.316, 3.717, 12.784], [5.263, 8.869, 7.459], [10.107, 2.866, 10.72], [9.734, 10.517, 10.989], [6.665, 4.502, 8.607], [3.627, 8.128, 11.245], [1.805, 2.928, 9.032], [0.81, 10.486, 5.92], [10.344, 1.483, 11.542], [8.231, 9.89, 6.054], [0.909, 6.661, 12.102], [6.682, 7.503, 11.565], [7.935, 10.382, 17.61], [1.46, 1.118, 11.606], [0.596, 0.721, 8.307], [7.117, 2.823, 12.258], [7.252, 5.53, 15.378], [3.448, 6.298, 5.446], [4.139, 8.991, 5.156], [7.766, 8.752, 11.48], [2.94, 0.626, 11.239], [6.925, 2.737, 10.605], [2.056, 1.378, 8.625], [0.544, 5.996, 13.51], [9.458, 8.25, 9.585], [1.023, 8.369, 16.695], [6.695, 6.777, 10.086], [3.187, 3.823, 13.034], [10.07, 4.439, 10.219], [4.053, 1.62, 11.904], [1.498, 8.148, 5.026], [10.365, 4.466, 8.613], [6.683, 9.936, 16.613], [6.758, 9.815, 5.395], [2.825, 8.132, 7.237], [5.881, 3.39, 9.548], [8.307, 6.558, 7.906], [2.994, 7.885, 5.629], [3.853, 8.078, 9.641], [3.004, 0.578, 9.635], [4.299, 3.302, 11.988], [8.932, 0.849, 6.446], [2.209, 3.628, 15.595], [9.318, 9.075, 5.128], [3.603, 5.219, 6.707], [0.397, 2.699, 6.698], [4.455, 2.186, 7.093], [5.073, 0.924, 6.256], [4.556, 3.858, 10.466], [0.532, 5.506, 10.98], [5.297, 2.321, 8.492], [10.45, 8.149, 7.235], [1.056, 3.74, 7.807], [5.112, 7.901, 11.853], [9.045, 8.014, 8.065], [8.076, 9.159, 7.487], [2.262, 6.033, 23.759], [1.851, 8.275, 14.322], [9.257, 6.033, 23.756], [9.5, 8.977, 16.804], [6.707, 0.562, 15.435], [4.115, 6.579, 17.985], [7.646, 4.488, 18.028], [7.548, 0.459, 19.592], [9.25, 3.223, 23.815], [2.256, 0.782, 23.765], [0.508, 2.074, 23.393], [0.512, 0.821, 21.81], [4.112, 10.384, 19.039], [9.264, 9.912, 22.296], [9.262, 0.784, 23.767], [0.507, 3.547, 22.007], [4.009, 7.322, 23.392], [9.514, 9.932, 14.998], [8.66, 7.806, 18.156], [5.759, 8.472, 23.819], [7.549, 3.666, 19.813], [5.755, 0.782, 23.752], [1.604, 8.574, 18.643], [7.517, 0.815, 21.809], [2.26, 4.66, 22.288], [9.352, 4.662, 20.15], [2.226, 4.519, 20.134], [5.731, 4.422, 20.228], [3.956, 3.572, 19.682], [5.81, 10.08, 20.106], [9.255, 4.658, 22.29], [7.495, 6.069, 21.81], [0.564, 5.657, 19.527], [1.846, 1.703, 16.465], [10.527, 1.821, 15.854], [5.752, 4.662, 22.292], [2.262, 3.225, 23.816], [0.371, 7.555, 19.671], [2.259, 8.475, 23.818], [9.485, 6.965, 15.682], [1.032, 2.18, 18.266], [9.056, 2.065, 19.45], [7.514, 8.793, 22.007], [10.627, 10.062, 18.154], [5.754, 6.03, 23.77], [4.239, 4.52, 17.996], [3.997, 0.813, 21.804], [8.031, 2.991, 15.86], [5.76, 9.904, 22.288], [5.752, 3.223, 23.816], [2.101, 10.156, 19.998], [4.01, 8.789, 21.999], [3.743, 1.82, 18.937], [4.004, 2.073, 23.386], [8.153, 6.284, 17.153], [4.006, 3.537, 21.991], [6.555, 2.124, 19.067], [7.508, 7.322, 23.394], [0.512, 8.793, 21.997], [0.514, 6.07, 21.805], [7.502, 3.543, 21.997], [0.313, 0.842, 19.675], [0.512, 7.326, 23.388], [2.261, 9.911, 22.29], [4.013, 6.066, 21.808], [3.022, 9.196, 15.629], [3.654, 7.32, 16.204], [2.292, 0.464, 14.781], [7.505, 2.076, 23.388], [9.264, 8.473, 23.819], [10.202, 5.256, 17.565], [5.282, 9.974, 17.388], [5.641, 7.115, 15.022], [3.66, 8.315, 18.919], [10.42, 8.088, 11.951], [3.171, 9.624, 11.759], [4.464, 2.454, 15.101], [9.257, 10.15, 20.253], [5.99, 6.485, 17.296], [1.169, 6.343, 15.898], [5.231, 0.775, 14.036], [9.572, 3.109, 17.45], [2.71, 10.41, 17.295], [4.695, 9.308, 14.541], [6.065, 3.893, 16.455], [0.676, 9.948, 13.662], [8.619, 1.403, 14.686], [8.727, 5.593, 13.841], [5.697, 3.5, 12.749], [7.081, 6.683, 12.876], [2.051, 6.384, 18.113], [7.197, 8.523, 15.98]]}, "run_times": ["melt and quench of 2 cells with the learned potential PET-MAD, 64 runs (164 atoms): 1,991 to 5,593 s each on 4 vCPUs (AMD EPYC, Intel Xeon).", "r²SCAN relaxation in VASP, 128 runs (164 atoms): 2,190 to 6,919 s each on 16 vCPUs (AMD EPYC, Intel Xeon).", "a step, with no result as it stopped with an error, 8 runs: 3,705 to 4,633 s each on 16 vCPUs (AMD EPYC, Intel Xeon)."]}